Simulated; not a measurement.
{"formula": "HfZrO4", "space_group": "P2_1", "property": "a dopant's or impurity's charge states, levels and formation energy", "of": {"defect": "Ge on Zr's site"}, "series": ["Guests on Zr's site in HfZrO4 (P2_1)", "Ge on Zr's site in different crystals"], "results": {"r²SCAN": {"method": {"name": "r²SCAN supercell at one k-point, searched from several starting structures in PBEsol, with more supplied afterwards, corrected for its size, and set against HSE06's band edges, with the energies of the states that are stable or nearly so from a larger supercell of 192 atoms", "program": "VASP 6.6.1 for the supercells and the alignment of the band edges, and our DFT code for the host's permittivities, gap in HSE06 and competing phases, with our own scripts for the search, the relaxations and the size correction", "known_error": "As it's run here, against 16 measured levels of s and p elements on a site (12 in Si or Ge), this method was 0.09 eV off on average, or 7% of the gap (34% at worst), where guessing mid-gap is 31% off. That passed our mark. It gave no value for 2 more. The tests of the method as it's run here weren't blind: the calculation, and our rules for which values count, were refined after results on those cases had been seen, though nothing was fitted to them. Localised holes have come out as much as 0.8 eV too deep, which for Zn in Ga₂O₃ was 108% of the measured depth. Formation energies were checked only for 8 interstitial 3d metals in Si, and were 0.43 eV (16%) from measured ones on average, and mostly too low.", "formation_energies": "They are VASP's, all lowered by 0.04 eV, which is our DFT code's difference from it on single points at a charge of 0, each with its own elements. That is because VASP's PAW files here are lighter. At a charge of −2 the shifted energy still lies about 0.12 eV below our DFT code's."}, "values": {"host_band_gap_in_HSE06_eV": 5.71, "stable_charges": [2, 1, 0, -2], "further_charges_may_be_stable": true, "transition_levels": [{"charges": "+2/+1", "rests_on": "the carrier's orbital in the distorted cell without it, which avoids self-interaction", "above_valence_band_eV": 0.84, "below_conduction_band_eV": 4.86}, {"charges": "+1/0", "rests_on": "the carrier's orbital in the distorted cell without it, which avoids self-interaction", "above_valence_band_eV": 0.86, "below_conduction_band_eV": 4.85, "kind": "hole localised at the defect"}, {"charges": "0/-2", "above_valence_band_eV": 3.78, "below_conduction_band_eV": 1.93}], "formation_energy_with_fermi_level_at_valence_band_top_eV": {"+2": -0.35, "+1": 0.49, "0": 1.35, "-1": 5.38, "-2": 8.9}, "formation_energy_with_fermi_level_in_mid_gap_eV": 1.35, "growth_for_these_energies": {"favours_the_defect": "most", "chemical_potentials_from_elements_at_0_K_eV": {"Ge": -3.41, "Zr": -9.04}, "in_equilibrium_with": ["the phases into which the crystal would decompose, in its place", "solid Zr₃GeO₈ (structure from our own calculations)", "solid ZrO₂ from the Materials Project"]}, "unpaired_electrons": {"+2": 0, "+1": 1, "0": 0, "-2": 0}, "capture_of_a_carrier": {"charge_before": -2, "captures": "hole", "zero_phonon_line_eV": 3.52, "relaxation_energy_eV": 1.23, "mean_phonon_energy_meV": 58, "huang_rhys_factor": 21.0, "classical_barrier_to_nonradiative_capture_eV": 1.07, "emission_peak_if_radiative_eV": 2.29, "emission_width_at_300_K_eV": 0.7}}, "bader_charges": {"method": "Bader's partition of r²SCAN's density in our DFT code, on VASP's structures and spins, in units of e. They are usually much smaller than formal charges.", "by_the_cell's_charge": {"+2": {"guest": 2.53, "atom_that_it_replaces": 2.69, "nearest_neighbours": [{"element": "O", "count": 6, "mean_charge": -1.23, "in_the_perfect_crystal": -1.36}]}, "0": {"guest": 2.48, "atom_that_it_replaces": 2.69, "nearest_neighbours": [{"element": "O", "count": 6, "mean_charge": -1.33, "in_the_perfect_crystal": -1.36}]}, "−2": {"guest": 1.41, "atom_that_it_replaces": 2.69, "nearest_neighbours": [{"element": "O", "count": 4, "mean_charge": -1.34, "in_the_perfect_crystal": -1.35}]}, "−4": {"guest": 0.57, "atom_that_it_replaces": 2.69, "nearest_neighbours": [{"element": "O", "count": 2, "mean_charge": -1.34, "in_the_perfect_crystal": -1.35}]}, "−6": {"guest": -0.47, "atom_that_it_replaces": 2.69, "nearest_neighbours": [{"element": "O", "count": 2, "mean_charge": -1.34, "in_the_perfect_crystal": -1.35}]}}}, "second_code": {"method": "Our DFT code repeated the stable states in r²SCAN as single points on VASP's structures and spins, with its own PAW files and its own energies of the elements. It then searched each for a lower electronic state, with the spin free and the atoms held. The structures, the band edges, any change in a larger supercell and any hydrogen-like estimate are taken from the first calculation, so those aren't checked. For a localised carrier only the closed shell at its structure was repeated, since its energy is taken from that.", "levels_above_valence_band": {"(+2/+1)": {"VASP_eV": 0.84, "dft_eV": 0.92, "difference_as_percent_of_the_gap": 1.4}, "(+1/0)": {"VASP_eV": 0.86, "dft_eV": 0.87, "difference_as_percent_of_the_gap": 0.2}, "(0/−2)": {"VASP_eV": 3.78, "dft_eV": 3.84, "difference_as_percent_of_the_gap": 1.1}}, "formation_energy_from_the_elements_in_mid_gap": {"VASP_eV": 7.02, "dft_eV": 6.99, "difference_as_percent": -0.5}, "search_by_charge": {"+2": "It found no state more than 0.05 eV lower.", "0": "It found no state more than 0.05 eV lower.", "−2": "It found no state more than 0.05 eV lower.", "−4": "It found no state more than 0.05 eV lower.", "−6": "It found no state more than 0.05 eV lower."}}, "g0w0": {"method": "Our DFT code ran G₀W₀ from r²SCAN, without spin–orbit coupling, on the host's own cell, with a k-mesh of 3×3×3, and on the defect's closed shells, with the supercell's 96 sites and one k-point. A closed shell's quasiparticle gives the level with the atoms held, and our own code corrects that for the cell's size, taking its charge as a point. VASP's energy of the relaxation that follows is added where an electron leaves, and subtracted where one arrives. A level that takes several electrons at once is the mean of its steps. These levels weren't converged in the cell's size or checked against measurements, and a d or f level can depend strongly on the functional from which G₀W₀ starts.", "host's_gap_eV": 6.01, "levels": {"(0/−2)": {"r²SCAN's_level_as_percent_of_HSE06's_gap": 66, "G₀W₀'s_level_above_its_valence_band_eV": 3.96, "as_percent_of_its_gap": 66, "steps": [{"from_charge": 0, "to_charge": -1, "G₀W₀'s_level_with_the_atoms_held_eV": 5.9, "r²SCAN's_relaxation_energy_eV": 1.46, "change_in_a_larger_supercell_eV": -0.02}, {"from_charge": -2, "to_charge": -1, "G₀W₀'s_level_with_the_atoms_held_eV": 2.31, "r²SCAN's_relaxation_energy_eV": 1.23, "change_in_a_larger_supercell_eV": -0.03}]}}}}, "HSE06": {"method": {"name": "HSE06 supercell at one k-point, with the atoms relaxed from where r²SCAN left them after a search in PBEsol, and from the structures that were supplied afterwards, and corrected for its size, with r²SCAN's changes of energy in a larger supercell of 192 atoms", "program": "Our DFT code, after the semilocal runs in VASP 6.6.1, with our own scripts for the search, the relaxations and the size correction", "known_error": "As it's run here, against 18 measured levels of s and p elements on a site (13 in Si or Ge), this method was 0.08 eV off on average, or 9% of the gap (36% at worst), and mostly too high, where guessing mid-gap is 32% off. That passed our mark. The tests of the method as it's run here weren't blind: the calculation, and our rules for which values count, were refined after results on those cases had been seen, though nothing was fitted to them. It usually binds a localised hole less deeply than the study in r²SCAN does."}, "values": {"host_band_gap_eV": 5.74, "stable_charges": null, "transition_levels": [{"charges": "+2/0", "above_valence_band_eV": 1.0, "below_conduction_band_eV": 4.74}, {"charges": "0/-2", "above_valence_band_eV": 3.89, "below_conduction_band_eV": 1.84}, {"charges": "-2/-6", "above_valence_band_eV": null, "below_conduction_band_eV": null}]}}, "DD-RSH-CAM": {"method": {"name": "DD-RSH-CAM supercell at one k-point, with the atoms relaxed from where r²SCAN left them after a search in PBEsol, and from the structures that were supplied afterwards, and corrected for its size, with r²SCAN's changes of energy in a larger supercell of 192 atoms", "program": "Our DFT code, after the semilocal runs in VASP 6.6.1, with our own scripts for the search, the relaxations and the size correction", "known_error": "As it's run here, against 16 measured levels of s and p elements on a site (13 in Si or Ge), this method was 0.10 eV off on average, or 10% of the gap (42% at worst), and mostly too high, where guessing mid-gap is 31% off. That passed our mark. It gave no value for 2 more. The tests of the method as it's run here weren't blind: the calculation, and our rules for which values count, were refined after results on those cases had been seen, though nothing was fitted to them. Localised holes have come out over 1 eV too deep, which for Li in MgO is over 150% of the measured depth."}, "values": {"host_band_gap_eV": 6.72, "stable_charges": null, "transition_levels": [{"charges": "+2/0", "above_valence_band_eV": 1.66, "below_conduction_band_eV": 5.06}, {"charges": "0/-2", "above_valence_band_eV": 4.63, "below_conduction_band_eV": 2.09}, {"charges": "-2/-6", "above_valence_band_eV": null, "below_conduction_band_eV": null}]}}}, "formation_energy_from_the_elements_in_mid_gap": {"about": "The guest comes from its element at 0 K, and any atom that it replaces returns to its own, so no compound limits their chemical potentials. The Fermi level is in the middle of HSE06's gap, and each method has its own lowest charge there. The elements have r²SCAN's structures and magnetic orders in each method, but for weak moments and moves worth under 0.05 eV, and any change that r²SCAN found in a larger supercell is added in each. Unless it's noted otherwise, the r²SCAN and rev-vdW-DF2 values are VASP's, shifted by our DFT code's difference from it on single points in r²SCAN. The HSE06 value comes from the same code and supercells as its levels, with no dispersion forces. The rev-vdW-DF2 value comes from single points in VASP on r²SCAN's structures and spins, at each charge within 0.5 eV of the lowest in r²SCAN. HSE06's and rev-vdW-DF2's formation energies haven't been checked against measurements. HSE06's value rests on elemental Zr, and a hybrid is poorly suited to a metal with partly filled d bands.", "r²SCAN": {"program": "VASP, shifted towards our DFT code", "charge": 0, "energy_eV": 6.99}, "HSE06": {"program": "our DFT code", "charge": 0, "energy_eV": 6.9, "by_charge_with_fermi_level_at_valence_band_top_eV": {"+2": 4.9, "0": 6.9, "−2": 14.69}}, "rev-vdW-DF2": {"program": "VASP, shifted towards our DFT code", "charge": 0, "energy_eV": 6.68}, "agreement": {"on_the_sign": "they agree", "spread_eV": 0.31, "spread_as_percent_of_the_mean_size": 5}}, "explaining_quantities": {"about": "These are for the first supercell, and the charges that came out stable, except those whose energy is only an estimate. Each functional relaxes from the last one's structure, and stops once it's predicted to gain under 8 meV more (16 in r²SCAN, after its first step), so distances may be a few hundredths of an Å off its own minimum, or still the last one's. One k-point can split bonds that should be equal, by as much as 6% for a soft centre in a narrow gap, and so a splitting of that size doesn't show a real distortion. A guest's move off its site may be false too. Orbitals are Kohn–Sham ones at the supercell's one k-point, which misses the band edges, and count from that functional's own valence-band top with no correction for the cell's charge, so they aren't transition levels. The nearest atoms needn't all be bonded.", "host_band_edges_on_r²SCAN's_structure_with_the_mean_potentials_aligned": {"r²SCAN": {"valence_band_top_eV": 0.0, "conduction_band_bottom_eV": 4.57}, "HSE06": {"valence_band_top_eV": -0.73, "conduction_band_bottom_eV": 4.98}}, "host_static_permittivity_in_r²SCAN_principal_values": [20.5, 24.6, 25.8], "r²SCAN": {"moments_and_shares": "within VASP's atomic spheres", "nearest_atoms_of_the_replaced_atom_Å": {"O": [2.04, 2.14, 2.14, 2.15, 2.17, 2.27, 2.27]}, "by_charge": {"+2": {"nearest_atoms_Å": {"O": [1.84, 1.87, 1.92, 1.95, 1.97, 2.04, 2.75]}, "guest_off_its_site_Å": 0.38, "largest_move_of_a_host_atom_Å": 1.48, "the_cell's_moment_μB": 0, "highest_filled_orbital": {"eV": -0.11, "percent_on_the_guest": 0}, "lowest_empty_orbital": {"eV": 3.79, "percent_on_the_guest": 1}}, "+1": {"nearest_atoms_Å": {"O": [1.89, 1.9, 1.91, 1.93, 1.99, 1.99, 2.88]}, "guest_off_its_site_Å": 0.32, "largest_move_of_a_host_atom_Å": 0.41, "percent_of_the_trapped_carrier_on_the_guest": 0}, "0": {"nearest_atoms_Å": {"O": [1.88, 1.9, 1.95, 1.96, 1.97, 2.17, 2.86]}, "guest_off_its_site_Å": 0.25, "largest_move_of_a_host_atom_Å": 0.36, "the_cell's_moment_μB": 0, "highest_filled_orbital": {"eV": -0.07, "percent_on_the_guest": 0}, "lowest_empty_orbital": {"eV": 4.4, "percent_on_the_guest": 24}}, "-2": {"nearest_atoms_Å": {"O": [2.0, 2.12, 2.16, 2.38, 2.49, 2.59, 2.64]}, "guest_off_its_site_Å": 0.23, "largest_move_of_a_host_atom_Å": 0.29, "the_cell's_moment_μB": 0, "highest_filled_orbital": {"eV": 1.95, "percent_on_the_guest": 39}, "lowest_empty_orbital": {"eV": 4.64, "percent_on_the_guest": 0}}, "-4": {"is_settled": false, "nearest_atoms_Å": {"O": [1.92, 2.01, 2.7, 2.74, 2.76, 2.94, 2.97]}, "guest_off_its_site_Å": 0.73, "largest_move_of_a_host_atom_Å": 1.08, "the_cell's_moment_μB": 0, "highest_filled_orbital": {"eV": 3.7, "percent_on_the_guest": 35}, "lowest_empty_orbital": {"eV": 4.61, "percent_on_the_guest": 0}}, "-6": {"is_settled": false, "nearest_atoms_Å": {"O": [2.21, 2.23, 2.89, 2.89], "Hf": [2.8, 2.9], "Zr": [2.89]}, "guest_off_its_site_Å": 0.98, "largest_move_of_a_host_atom_Å": 1.41, "the_cell's_moment_μB": 0, "highest_filled_orbital": {"eV": 3.11, "percent_on_the_guest": 41}, "lowest_empty_orbital": {"eV": 4.52, "percent_on_the_guest": 1}}}}, "HSE06": {"moments_and_shares": "Hirshfeld's and Voronoi's, in our DFT code", "nearest_atoms_of_the_replaced_atom_Å": {"O": [2.04, 2.13, 2.14, 2.15, 2.16, 2.25, 2.26]}, "by_charge": {"+2": {"is_settled": false, "nearest_atoms_Å": {"O": [1.85, 1.92, 1.94, 1.96, 2.04, 2.74]}, "guest_off_its_site_Å": 0.38, "largest_move_of_a_host_atom_Å": 1.47, "the_cell's_moment_μB": 0, "highest_filled_orbital": {"eV": -0.11, "percent_on_the_guest": 0}, "lowest_empty_orbital": {"eV": 5.51, "percent_on_the_guest": 0}}, "0": {"is_settled": false, "nearest_atoms_Å": {"O": [1.86, 1.88, 1.94, 1.95, 1.96, 2.16, 2.88]}, "guest_off_its_site_Å": 0.25, "largest_move_of_a_host_atom_Å": 0.38, "the_cell's_moment_μB": 0, "highest_filled_orbital": {"eV": -0.08, "percent_on_the_guest": 0}, "lowest_empty_orbital": {"eV": 5.69, "percent_on_the_guest": 15}}, "-2": {"is_settled": false, "nearest_atoms_Å": {"O": [1.99, 2.1, 2.15, 2.39, 2.5, 2.61, 2.66]}, "guest_off_its_site_Å": 0.24, "largest_move_of_a_host_atom_Å": 0.3, "the_cell's_moment_μB": 0, "highest_filled_orbital": {"eV": 2.36, "percent_on_the_guest": 37}, "lowest_empty_orbital": {"eV": 5.82, "percent_on_the_guest": 0}}, "-6": {"is_settled": false, "nearest_atoms_Å": {"O": [2.18, 2.24, 2.89, 2.9], "Hf": [2.81, 2.9], "Zr": [2.9]}, "guest_off_its_site_Å": 0.98, "largest_move_of_a_host_atom_Å": 1.39, "the_cell's_moment_μB": 0, "highest_filled_orbital": {"eV": 3.65, "percent_on_the_guest": 43}, "lowest_empty_orbital": {"eV": 5.67, "percent_on_the_guest": 2}}}}, "DD-RSH-CAM": {"moments_and_shares": "Hirshfeld's and Voronoi's, in our DFT code", "nearest_atoms_of_the_replaced_atom_Å": {"O": [2.03, 2.12, 2.12, 2.13, 2.16, 2.25, 2.29]}, "by_charge": {"+2": {"is_settled": false, "nearest_atoms_Å": {"O": [1.81, 1.84, 1.91, 1.93, 1.95, 2.04, 2.73]}, "guest_off_its_site_Å": 0.36, "largest_move_of_a_host_atom_Å": 1.45, "the_cell's_moment_μB": 0, "highest_filled_orbital": {"eV": -0.11, "percent_on_the_guest": 0}, "lowest_empty_orbital": {"eV": 6.63, "percent_on_the_guest": 0}}, "0": {"is_settled": false, "nearest_atoms_Å": {"O": [1.85, 1.86, 1.91, 1.93, 1.96, 2.17, 2.93]}, "guest_off_its_site_Å": 0.24, "largest_move_of_a_host_atom_Å": 0.41, "the_cell's_moment_μB": 0, "highest_filled_orbital": {"eV": -0.08, "percent_on_the_guest": 0}, "lowest_empty_orbital": {"eV": 6.79, "percent_on_the_guest": 7}}, "-2": {"is_settled": false, "nearest_atoms_Å": {"O": [1.94, 2.02, 2.1, 2.49, 2.56, 2.69, 2.77]}, "guest_off_its_site_Å": 0.31, "largest_move_of_a_host_atom_Å": 0.36, "the_cell's_moment_μB": 0, "highest_filled_orbital": {"eV": 2.7, "percent_on_the_guest": 42}, "lowest_empty_orbital": {"eV": 6.82, "percent_on_the_guest": 0}}, "-6": {"is_settled": false, "nearest_atoms_Å": {"O": [2.12, 2.28, 2.9, 2.91], "Hf": [2.8, 2.9], "Zr": [2.89]}, "guest_off_its_site_Å": 0.98, "largest_move_of_a_host_atom_Å": 1.36, "the_cell's_moment_μB": 0, "highest_filled_orbital": {"eV": 4.04, "percent_on_the_guest": 44}, "lowest_empty_orbital": {"eV": 6.65, "percent_on_the_guest": 3}}}}}, "structure": {"host": {"relaxed_in": "r²SCAN", "relaxed_by": "our DFT code", "cell": {"a": 5.051, "b": 5.078, "c": 5.266, "beta": 90.03}, "sites": [["Hf", "2a", 0.2324, 0, 0.032], ["Zr", "2a", 0.234, 0.501, 0.4687], ["O", "2a", 0.0368, 0.2497, 0.7328], ["O", "2a", 0.0386, 0.7501, 0.7708], ["O", "2a", 0.428, 0.1385, 0.3663], ["O", "2a", 0.4337, 0.6431, 0.1328]], "starting_structure": "an ordered model of a disordered alloy, made by putting other elements into a structure from the Materials Project or the Crystallography Open Database and relaxing it with the learned potential PET-OMat"}, "defect_in_r²SCAN": {"supercell_vectors_Å": [[-0.005, 0.0, 10.532], [10.099, 0.0, 5.265], [-0.002, 10.155, 5.266]], "the_16_nearest_atoms_from_the_guest_by_charge_Å": {"+2": [["O", 0.76, -1.61, -0.49], ["O", 1.43, 0.79, 0.91], ["O", -1.06, 1.56, 0.38], ["O", 0.64, 0.95, -1.58], ["O", -1.1, -0.9, 1.37], ["O", -1.48, -0.74, -1.2], ["O", -1.3, 1.59, 1.83], ["O", 1.49, -1.58, 2.18], ["Hf", -0.26, -2.23, -2.3], ["Zr", -2.55, -2.18, 0.38], ["Zr", 2.5, -2.27, 0.42], ["Hf", 2.43, 0.28, -2.56], ["Hf", -0.15, 2.83, -2.27], ["Hf", 2.42, 0.24, 2.7], ["O", 0.78, 3.56, -0.52], ["Zr", 2.42, 2.8, 0.39]], "+1": [["O", 1.37, 0.9, 0.94], ["O", 1.0, -1.58, -0.32], ["O", -0.92, -0.85, 1.43], ["O", -1.17, 1.4, -0.63], ["O", -1.27, -1.04, -1.12], ["O", 1.08, 0.86, -1.43], ["O", -1.17, 1.65, 2.05], ["Hf", 0.05, -2.36, -2.13], ["O", 1.73, -1.59, 2.3], ["Zr", -2.31, -2.28, 0.52], ["Hf", -2.36, 0.19, -2.43], ["Hf", 0.02, 2.74, -2.02], ["Zr", -2.31, 2.73, 0.6], ["Zr", 2.73, -2.34, 0.53], ["O", -3.35, 0.94, 1.12], ["O", 1.03, 3.53, -0.34]], "0": [["O", 1.38, 0.79, 1.0], ["O", 0.87, -1.64, -0.39], ["O", -1.28, 1.32, -0.65], ["O", -1.03, -0.93, 1.39], ["O", 0.9, 0.79, -1.57], ["O", -1.44, -1.13, -1.16], ["O", -1.32, 1.57, 1.99], ["O", 1.57, -1.7, 2.24], ["Hf", -0.12, -2.41, -2.18], ["Hf", -0.12, 2.63, -2.07], ["Zr", -2.45, -2.32, 0.45], ["Hf", -2.5, 0.1, -2.47], ["O", 0.87, 3.42, -0.38], ["Zr", 2.59, -2.42, 0.47], ["Hf", 2.59, 0.12, -2.48], ["Zr", -2.46, 2.64, 0.53]], "-2": [["O", 1.64, 0.72, 0.87], ["O", 0.78, -1.89, -0.55], ["O", 0.84, 0.85, -1.8], ["O", -1.28, -1.28, 1.54], ["O", -1.69, -1.3, -1.29], ["O", -1.77, 1.44, -1.23], ["O", -1.37, 1.43, 1.75], ["O", 1.45, -1.77, 2.12], ["Hf", -0.26, -2.48, -2.26], ["Hf", -0.26, 2.57, -2.25], ["O", 0.75, 3.31, -0.52], ["Zr", 2.47, -2.49, 0.37], ["Zr", -2.55, -2.44, 0.36], ["Zr", 2.46, 2.57, 0.34], ["Hf", 2.47, 0.05, -2.62], ["Zr", -2.55, 2.55, 0.35]], "-4, not settled": [["O", 1.12, 1.05, 1.15], ["O", 0.4, 1.09, -1.64], ["O", -0.09, -2.69, -0.19], ["O", -1.77, -1.16, 1.74], ["O", -2.19, -1.22, -1.16], ["O", 0.96, -1.62, 2.25], ["O", -2.26, 1.58, -1.09], ["Zr", 1.86, -2.34, 0.41], ["Hf", 1.98, 0.07, -2.34], ["O", -1.84, 1.56, 1.93], ["Hf", -0.8, -2.46, -2.08], ["O", 3.03, 1.4, -0.82], ["Zr", 2.02, 2.74, 0.52], ["Hf", 2.04, 0.19, 2.8], ["O", 0.95, -1.73, -2.86], ["O", 3.11, -1.18, -1.11]], "-6, not settled": [["O", -0.31, -2.18, 0.19], ["O", 0.67, 1.68, -1.31], ["Hf", 1.76, 0.16, -2.17], ["Zr", 1.75, -2.23, 0.6], ["O", -1.91, -0.98, 1.94], ["O", -2.53, -1.05, -0.94], ["Hf", -0.88, -2.11, -1.79], ["O", -2.31, 1.72, -0.91], ["O", 0.86, -1.61, 2.52], ["O", 0.97, 2.04, 2.15], ["Zr", 1.74, 2.66, 0.4], ["O", 2.98, -1.02, -0.98], ["Hf", 1.78, 0.25, 2.79], ["O", 0.84, -1.58, -2.82], ["O", -2.03, 1.83, 2.06], ["O", 3.05, 1.51, -0.7]]}}}, "notes": {"on all the methods": ["Charges from +2 to −6 were calculated, in a supercell of 96 atoms whose images lie 10.5 Å apart. There, at one mean-value k-point, away from Γ, VASP relaxed 87 defect structures with PBEsol, and then, with r²SCAN, the best at each charge that the defect held. A relaxation stops, often at its first step in the second functional, once it is predicted to gain under 4 meV more in the first or 8 meV in the second (16 after its first step), and that gain is counted. One that runs out of steps may have up to 50 meV left. The size correction (after Kumagai and Oba) uses a static permittivity of 20 to 26 by axis. Of the structures in PBEsol, 36 began from random distortions, at charges of +2, +1, 0, −1 and −2, and 16 of these came to no usable end. Where PBEsol left other forms near the best there, the lowest few were relaxed in r²SCAN too. Last, six in PBEsol began from the best structure of a nearby charge. That stage found no clearly lower state that is counted. Since the first supercell's size can decide between close structures, one more of them, at a charge of +2, was relaxed in r²SCAN in a larger one too. No clearly lower state came of that. After all that, four more structures were supplied, since other runs of ours suggested a lower state or a further stable charge. At −3, −4 and −6 there were three that we had relaxed from the same defect's structure in a like crystal. At −5 there was one that we had relaxed from the structure that was supplied at the next charge. Each was relaxed in r²SCAN in the first supercell and, if it was sound there, in the larger one, which decides. At −3, −4, −5 and −6 it gave the only state that the defect holds by itself in r²SCAN. This study's search in PBEsol hadn't reached −3, −4, −5 and −6.", "An electron that might trap itself beside it wasn't sought.", "This Ge has no valence electron left to give once the defect's charge is 0, so at +2 the further holes are on the host's atoms.", "Only the nearest neighbours are listed, so longer bonds may be left out.", "Every value leaves out spin–orbit coupling, which in r²SCAN narrows the host's gap by 0.03 eV (1%).", "The host was relaxed with its symmetry kept. On a coarser k-mesh that both codes took, VASP's gap with the supercell's PAW files differs from our DFT code's in HSE06 by −0.027 eV (−0.5%), and in DD-RSH-CAM by −0.045 eV (−0.7%). The conduction-band bottom is set by our DFT code's gap, so depths below it from VASP's cells would change by as much against VASP's own.", "DD-RSH-CAM's share of exact exchange comes from the electronic permittivity in r²SCAN, and wasn't made self-consistent. Fitted to the screening in the random-phase approximation on r²SCAN's bands, its inverse range is 1.51 Å⁻¹.", "The search can still miss a lower structure. In 91 settled defects of a random sample, twelve further random starting structures at each charge that they held lowered the least energy at some Fermi level by over 0.1 eV in 11, in r²SCAN's first supercell. The median of those falls was 0.4 eV (17% of the gap), and the largest 1.9 eV. Counting unstable charges too, 27 of 424 states fell by over 0.1 eV. This record's values include no such further random structures.", "To scale any error here, 0.1 eV is 1.8% of this crystal's gap in HSE06. The tests and other runs of ours that the methods' notes cite mostly used earlier builds of the programs."], "on r²SCAN": ["Aligned by the mean electrostatic potential, HSE06's valence-band top lies 0.73 eV below r²SCAN's, and its conduction-band bottom 0.41 eV above r²SCAN's, whose gap is 4.57 eV with the supercell's settings. Unless it is said below, a deep level stays put while those edges move, so its depth changes by that edge's shift.", "With r²SCAN, VASP also relaxed the states that are stable or nearly so in a larger supercell, of 192 atoms whose images lie 14.3 Å apart, and corrected them likewise. That changed their energies by +0.05 eV at +2, +0.03 eV at +1, +0.04 eV at +1 with the hole trapped, +0.02 eV at 0, 0.00 eV at −1, −0.03 eV at −2, −0.07 eV at −3, −0.05 eV at −4, −0.03 eV at −5 and −0.52 eV at −6. The results include those changes, while the structures and the relaxation that follows a capture are the first cell's. Any other charge takes the change of the nearest one that was repeated without a trapped carrier. Counting from the valence-band top, the first cell alone gave (+2/+1) at 0.85 eV; (+1/0) at 0.88 eV; (0/−2) at 3.80 eV; (−2/−4) at 5.34 eV; (−4/−6) at 5.59 eV. Not all of that is settled. A still larger cell might move (−4/−6) by up to as much again, either way.", "At the level (+1/0) the hole is localised on a single O (one with 1 Ge, 1 Hf and 1 Zr neighbours). Its energy is taken from the orbital that it empties, in the distorted cell with that orbital filled, since r²SCAN would spread it out, and moves with the valence-band top from r²SCAN to HSE06. The level (0/−2) takes more than one electron at once (negative U), and there the charge −1 lies 0.26 eV higher.", "At a charge of 0, it has 6 O at 1.88 to 2.17 Å, where Zr had 7 O at 2.04 to 2.26 Å (of which 1 O is now 2.86 Å away). At a charge of +2, it has 6 O at 1.84 to 2.04 Å, where Zr had 7 O at 2.04 to 2.26 Å (of which 1 O is now 2.75 Å away), and lies 0.4 Å off the site, and one O atom has moved 1.5 Å off its site, and two O have formed a bond of 1.47 Å. At a charge of −2, it has 4 O at 2.00 to 2.38 Å, where Zr had 7 O at 2.04 to 2.26 Å (of which 3 O are now 2.49 to 2.64 Å away). At a charge of −4, it has 2 O at 1.92 to 2.01 Å, where Zr had 7 O at 2.04 to 2.26 Å (of which 5 O are now 2.70 to 3.09 Å away), and lies 0.7 Å off the site, and one O atom has moved 1.1 Å away from the defect's site. At a charge of −6, it has 2 O at 2.21 to 2.23 Å, where Zr had 7 O at 2.04 to 2.26 Å (of which 5 O are now 2.89 to 3.42 Å away), and lies 1.0 Å off the site, and one O atom has moved 1.4 Å away from the defect's site. At a charge of +1 the defect has the localised hole. 60% of its orbital is on one O, with 22% on another O nearby. The first O's bond to Ge, of 1.88 Å, lengthens by 0.01 Å, its bond to Hf, of 2.21 Å, lengthens by 0.30 Å, and its bond to Zr, of 2.26 Å, lengthens by 0.13 Å. The O moves 0.20 Å relative to those neighbours. Another bond of 2.17 Å, between one Ge and one O, shortens by 0.18 Å.", "These energies put the crystal 19 meV per atom above its competing phases of other formulas, which is within the functional's error, so it is taken as level with them, which narrows the chemical potentials' range or fixes them.", "At a charge of −2 the defect can capture a hole from the valence-band top, which frees 3.52 eV. The atoms then move, by 2.2 amu^½ Å in mass-weighted distance, and give 1.23 eV to phonons, so the emission peaks at 2.29 eV. Of that relaxation, 0.30 eV is the correction for the cell's size, mostly for the ions' polarisation beyond it. The motion and its forces are only those within the cell. By the forces that set off that motion, the phonons' mean energy is 58 meV, and so the Huang–Rhys factor is 21. That makes the band 0.63 eV wide at half its height in the cold, and 0.70 eV at 300 K. The two states' parabolas cross 1.1 eV up, which is the classical barrier to capture without light. Any error in HSE06's gap passes into these energies. This capture is at the level (−1/−2), 3.52 eV above the valence-band top and 2.18 eV below the conduction-band bottom. That isn't among the levels above, since the state at a charge of −1 misses being stable by 0.26 eV where it comes nearest. In that state, with one unpaired electron and 45% of the atoms' spin on one Ge, it has 5 O at 1.91 to 2.32 Å, where Zr had 7 O at 2.04 to 2.26 Å (of which 2 O are now 2.55 to 2.74 Å away), and lies 0.3 Å off the site. Stiff modes rule the phonons' mean energy, so the Huang–Rhys factor is a lower bound. The hole is taken from its band's edge, though by this method it first traps itself in this crystal, by 0.58 eV, which would lower the zero-phonon line by as much. In our tests of an earlier version of this method in GaN, emission peaks were 0.15 to 0.9 eV too low, or 4 to 26% of its gap.", "At a charge of −6 the correction for the cell's size is 3.1 eV. It takes the charge as a point, and hasn't been tested here at so high a charge, so what rests on that state is less sure than usual. The study stops at a charge of −6, though the defect may have room for more electrons. So a level may be missing, and the formation energy too high where the Fermi level is high.", "At a charge of −4, but for the move of the conduction-band bottom to HSE06's, electrons are bound hardly more deeply than in the perfect crystal, if at all, and may lie on the host. So that charge isn't counted. At a charge of −6, but for the move of the conduction-band bottom to HSE06's, electrons are bound hardly more deeply than in the perfect crystal, if at all, and may lie on the host. So that charge isn't counted. By this method a hole also traps itself in the perfect crystal, by 0.58 eV, so no more than the rest of its depth binds it to the defect. Whether a charge more negative than −2 is stable isn't known, since that turns on an energy that this method can't give.", "These numbers aren't settled, and are only for information. With the Fermi level at the valence-band top, the formation energy came out at 14.37 eV at a charge of −3, 19.56 eV at −4, 25.41 eV at −5 and 30.27 eV at −6. Counted from the valence-band top, the runs put the level (−2/−4) at 5.33 eV and the level (−4/−6) at 5.36 eV.", "O₂ is taken as no richer than at 1000 K and 1 bar, and all else is at 0 K. With the Fermi level less than 0.18 eV above the valence-band top, or less than 1.25 eV below the conduction-band bottom, its energy is below zero, so it would form until it had pushed the Fermi level back.", "By this method, but for the move of the valence-band top to HSE06's, the last hole at a charge of +2 is bound hardly more deeply, if at all, than one that traps itself in the perfect crystal, which gains 0.58 eV with its self-interaction avoided. So it may belong or pass to the host, and that charge may not be stable. The charge +1 is stable by only 0.01 eV, which is within this method's error, so it may not be stable at all. HSE06 often makes so wide a gap too narrow, by a few tenths of an eV or, in the widest, by over 2 eV, so levels may lie further from one edge or both than is given, and one just inside the true gap may be missed. The edges' error also passes into the formation energies of charged states, and of those with a shallow or localised carrier.", "At a charge of +2, some of the holes are in a bond between the host's own O atoms. In r²SCAN the lowest such bond that we found in the perfect crystal, calculated likewise, has its own level (+2/0) 0.51 eV above the valence-band top. To move two of the defect's holes into one far away would cost 0.68 eV at +2.", "The chemical potentials rest on energies at 0 K in r²SCAN, by our DFT code, of the elements, the host and any competing phases, each relaxed within its symmetry and searched for lower magnetic states in small cells. Those phases were picked from lists of known and predicted crystals by earlier calculations and learned potentials' estimates, so one may have been missed. Unmeasured cells that seem to be only the host with a little of the guest weren't counted.", "The formation energy depends only on the difference between the two chemical potentials, and other pairs may give the same.", "Between the charges +2 and 0 this Ge's Bader charge changes by only 0.05 e, so the carriers that make that difference probably lie mostly on the host's atoms."], "on HSE06": ["Our DFT code then relaxed the perfect cell and ten of the defect's structures in HSE06, on the same lattice. The perfect cell's atoms moved by up to 0.02 Å, which gained 0.13 eV, and the defect's structures were given the same moves beforehand. The valence-band top and the gap of 5.74 eV are HSE06's by our DFT code for the crystal's own cell, whose atoms were relaxed likewise, but on a k-mesh and with its symmetry kept. That widened the gap by 0.03 eV.", "The study in r²SCAN has these doubts. At a charge of −4, but for the move of the conduction-band bottom to HSE06's, electrons are bound hardly more deeply than in the perfect crystal, if at all, and may lie on the host. So that charge isn't counted. At a charge of −6, but for the move of the conduction-band bottom to HSE06's, electrons are bound hardly more deeply than in the perfect crystal, if at all, and may lie on the host. So that charge isn't counted. By this method a hole also traps itself in the perfect crystal, by 0.58 eV, so no more than the rest of its depth binds it to the defect. Whether a charge more negative than −2 is stable isn't known, since that turns on an energy that this method can't give. The hybrid started only from what was supplied, and from that study's structures, so a level beside a charge of −4 and −6 isn't settled here either.", "At each structure's end our DFT code searched for a lower electronic state, with the net spin free. The atoms were held in that search, so it can miss a state that is lower only once they have moved. For the states that count it found none more than 0.03 eV lower.", "Last, this hybrid relaxed the defect straight from each supplied structure. At −3, −4, −5 and −6 that gave the state that counts, whose gain on relaxing is from there.", "With r²SCAN, VASP also relaxed the states that are stable or nearly so in a larger supercell, of 192 atoms whose images lie 14.3 Å apart, and corrected them likewise. That changed their energies by +0.05 eV at +2, +0.04 eV at +1, +0.02 eV at 0, 0.00 eV at −1, −0.03 eV at −2, −0.07 eV at −3, −0.05 eV at −4, −0.03 eV at −5 and −0.52 eV at −6. HSE06 wasn't run in that cell, and its energies at those charges are given the same changes. A still larger cell might move a level by up to as much again, either way. Any other charge takes the change of the nearest one that was repeated without a trapped carrier. Where its own hole is spread and not trapped, that state takes the change of the one without it.", "As the Fermi level rises through the gap, the defect's charge seems to go from +2 to 0, then −2, then −6. (+2/0) lies 1.00 eV above the valence-band top and 4.74 eV below the conduction-band bottom. It takes more than one electron at once (negative U), and there the charge +1 lies 0.34 eV higher. (0/−2) lies 3.89 eV above the valence-band top and 1.84 eV below the conduction-band bottom. It takes more than one electron at once (negative U), and there the charge −1 lies 0.30 eV higher. (−2/−6) isn't settled, and came out 5.44 eV above the valence-band top and 0.30 eV below the conduction-band bottom. It takes more than one electron at once (negative U), and there the charge −3 lies 0.15 eV higher, −4 lies 0.05 eV higher and −5 lies 0.50 eV higher.", "Counting from the valence-band top, the study from r²SCAN's energies, in HSE06's gap of 5.71 eV on r²SCAN's structure, has (+2/+1) at 0.84 eV; (+1/0) at 0.86 eV; (0/−2) at 3.78 eV; (−2/−4) at 5.33 eV; (−4/−6) at 5.36 eV. That study's energy at a charge of +1 isn't plain r²SCAN's, whose self-interaction tends to spread a carrier. The trapped hole's energy is taken from its orbital, as calculated in the same structure without that carrier. Not all of that study's levels are settled.", "At a charge of 0, it has 6 O at 1.86 to 2.16 Å, where Zr had 7 O at 2.03 to 2.26 Å (of which 1 O is now 2.88 Å away). At a charge of −2, it has 4 O at 1.99 to 2.39 Å, where Zr had 7 O at 2.03 to 2.26 Å (of which 3 O are now 2.50 to 2.66 Å away). At a charge of −6, it has 2 O at 2.18 to 2.24 Å, where Zr had 7 O at 2.03 to 2.26 Å (of which 5 O are now 2.89 to 3.43 Å away), and lies 1.0 Å off the site, and one O atom has moved 1.4 Å away from the defect's site.", "At a charge of −4 it can rearrange, but the best such structure that was found misses being stable by 0.05 eV where it comes nearest: it has 2 O at 1.91 to 2.00 Å, where Zr had 7 O at 2.03 to 2.26 Å (of which 5 O are now 2.70 to 3.10 Å away), and lies 0.7 Å off the site, and one O atom has moved 1.1 Å away from the defect's site.", "The defect's own relaxation in HSE06 gained 0.04 eV at +2, 0.02 eV at +1, 0.02 eV at 0, 0.04 eV at −1, 0.02 eV at −2, 0.02 eV at −3, 0.02 eV at −4, 0.03 eV at −5 and 0.03 eV at −6. With self-interaction taken out, the study in r²SCAN traps a hole 0.86 eV from the valence-band top, at a charge of +1. Methods can differ by half an eV or more on such a carrier, even on one structure.", "The following capture's numbers are only for information, and aren't settled, since one of its two states isn't counted as stable. At a charge of −2 the defect can capture a hole from the valence-band top, which frees 3.59 eV. The atoms then move, by 2.4 amu^½ Å in mass-weighted distance, and give 1.32 eV to phonons, so the emission peaks at 2.27 eV. Of that relaxation, 0.31 eV is the correction for the cell's size, mostly for the ions' polarisation beyond it. The motion and its forces are only those within the cell. By the forces that set off that motion, the phonons' mean energy is 60 meV, and so the Huang–Rhys factor is 22. That makes the band 0.66 eV wide at half its height in the cold, and 0.73 eV at 300 K. The two states' parabolas cross 0.98 eV up, which is the classical barrier to capture without light. Any error in HSE06's gap passes into these energies. This capture is at the level (−1/−2), 3.59 eV above the valence-band top and 2.14 eV below the conduction-band bottom. That isn't among the levels above, since the state at a charge of −1 misses being stable by 0.30 eV where it comes nearest. In that state, with one unpaired electron and 44% of the atoms' spin on one Ge, it has 5 O at 1.86 to 2.34 Å, where Zr had 7 O at 2.03 to 2.26 Å (of which 2 O are now 2.63 to 2.79 Å away), and lies 0.4 Å off the site.", "That near the conduction-band bottom, and at so high a charge, (−2/−6) may not lie in the gap at all, given the error of the correction for the cell's size. At a charge of −6 the correction for the cell's size is 2.7 eV. It takes the charge as a point, and hasn't been tested here at so high a charge, so what rests on that state is less sure than usual. The study stops at a charge of −6, though the defect may have room for more electrons. So a level may be missing where the Fermi level is high.", "In the study in r²SCAN, but for the move of the valence-band top to HSE06's, the last hole at a charge of +2 is bound hardly more deeply, if at all, than one that traps itself in the perfect crystal, which gains 0.58 eV with its self-interaction avoided. So it may belong or pass to the host, and that charge may not be stable. HSE06 often makes so wide a gap too narrow, by a few tenths of an eV or, in the widest, by over 2 eV, so levels may lie further from one edge or both than is given, and one just inside the true gap may be missed.", "At a charge of +2, some of the holes are in a bond between the host's own O atoms. In HSE06 the lowest such bond that we found in the perfect crystal, calculated likewise, has its own level (+2/0) 0.65 eV above the valence-band top. To move two of the defect's holes into one far away would cost 0.70 eV at +2."], "on DD-RSH-CAM": ["Our DFT code then relaxed the perfect cell and ten of the defect's structures in DD-RSH-CAM, on the same lattice. The perfect cell's atoms moved by up to 0.06 Å, which gained 0.25 eV, and the defect's structures were given the same moves beforehand. The valence-band top and the gap of 6.72 eV are DD-RSH-CAM's by our DFT code for the crystal's own cell, whose atoms were relaxed likewise, but on a k-mesh and with its symmetry kept. That widened the gap by 0.06 eV. DD-RSH-CAM's share of exact exchange falls from 100% at short range to 20% at long range, which is the inverse of the crystal's electronic permittivity, and is half way between at 0.3 Å. Where a band edge is made of d levels whose shell isn't full, DD-RSH-CAM's gap can be far too wide: by 1 to 3 eV in the monoxides from MnO to NiO (Liu et al., 2020, J. Phys.: Condens. Matter 32, 015502). In our tests it is 0.7 eV too wide in TiO₂, whose shell is empty, and in LiCoO₂, whose cobalt has no moment, it is 6.5 eV where HSE06 gives 4.2.", "The study in r²SCAN has these doubts. At a charge of −4, but for the move of the conduction-band bottom to HSE06's, electrons are bound hardly more deeply than in the perfect crystal, if at all, and may lie on the host. So that charge isn't counted. At a charge of −6, but for the move of the conduction-band bottom to HSE06's, electrons are bound hardly more deeply than in the perfect crystal, if at all, and may lie on the host. So that charge isn't counted. By this method a hole also traps itself in the perfect crystal, by 0.58 eV, so no more than the rest of its depth binds it to the defect. Whether a charge more negative than −2 is stable isn't known, since that turns on an energy that this method can't give. The hybrid started only from what was supplied, and from that study's structures, so a level beside a charge of −4 and −6 isn't settled here either.", "At each structure's end our DFT code searched for a lower electronic state, with the net spin free. The atoms were held in that search, so it can miss a state that is lower only once they have moved. For the states that count it found none more than 0.03 eV lower.", "Last, this hybrid relaxed the defect straight from each supplied structure. At −3, −4, −5 and −6 that gave the state that counts, whose gain on relaxing is from there.", "With r²SCAN, VASP also relaxed the states that are stable or nearly so in a larger supercell, of 192 atoms whose images lie 14.3 Å apart, and corrected them likewise. That changed their energies by +0.05 eV at +2, +0.04 eV at +1, +0.02 eV at 0, 0.00 eV at −1, −0.03 eV at −2, −0.07 eV at −3, −0.05 eV at −4, −0.03 eV at −5 and −0.52 eV at −6. DD-RSH-CAM wasn't run in that cell, and its energies at those charges are given the same changes. A still larger cell might move a level by up to as much again, either way. Any other charge takes the change of the nearest one that was repeated without a trapped carrier. Where its own hole is spread and not trapped, that state takes the change of the one without it.", "As the Fermi level rises through the gap, the defect's charge seems to go from +2 to 0, then −2, then −6. (+2/0) lies 1.66 eV above the valence-band top and 5.06 eV below the conduction-band bottom. It takes more than one electron at once (negative U), and there the charge +1 lies 0.16 eV higher. (0/−2) lies 4.63 eV above the valence-band top and 2.09 eV below the conduction-band bottom. It takes more than one electron at once (negative U), and there the charge −1 lies 0.35 eV higher. (−2/−6) isn't settled, and came out 6.08 eV above the valence-band top and 0.64 eV below the conduction-band bottom. It takes more than one electron at once (negative U), and there the charge −3 lies 0.24 eV higher, −4 lies 0.10 eV higher and −5 lies 0.52 eV higher.", "Counting from the valence-band top, the study from r²SCAN's energies, in HSE06's gap of 5.7 eV, has (+2/+1) at 0.84 eV; (+1/0) at 0.86 eV; (0/−2) at 3.78 eV; (−2/−4) at 5.33 eV; (−4/−6) at 5.36 eV. That puts (+2/+1) 4.86 eV, (+1/0) 4.85 eV, (0/−2) 1.93 eV, (−2/−4) 0.38 eV and (−4/−6) 0.35 eV below HSE06's conduction-band bottom. That study's energy at a charge of +1 isn't plain r²SCAN's, whose self-interaction tends to spread a carrier. The trapped hole's energy is taken from its orbital, as calculated in the same structure without that carrier. Not all of that study's levels are settled.", "At a charge of 0, it has 6 O at 1.85 to 2.17 Å, where Zr had 7 O at 2.03 to 2.29 Å (of which 1 O is now 2.93 Å away). At a charge of +2, it has 6 O at 1.81 to 2.04 Å, where Zr had 7 O at 2.03 to 2.29 Å (of which 1 O is now 2.73 Å away), and lies 0.4 Å off the site, and one O atom has moved 1.4 Å off its site, and two O have formed a bond of 1.41 Å. At a charge of −2, it has 3 O at 1.94 to 2.10 Å, where Zr had 7 O at 2.03 to 2.29 Å (of which 4 O are now 2.49 to 2.77 Å away), and lies 0.3 Å off the site. At a charge of −6, it has 2 O at 2.12 to 2.28 Å, where Zr had 7 O at 2.03 to 2.29 Å (of which 5 O are now 2.90 to 3.47 Å away), and lies 1.0 Å off the site, and one O atom has moved 1.4 Å away from the defect's site.", "At a charge of −4 it can rearrange, but the best such structure that was found misses being stable by 0.10 eV where it comes nearest: it has 2 O at 1.90 to 2.00 Å, where Zr had 7 O at 2.03 to 2.29 Å (of which 5 O are now 2.71 to 3.13 Å away), and lies 0.7 Å off the site, and one O atom has moved 1.1 Å away from the defect's site.", "The defect's own relaxation in DD-RSH-CAM gained 0.10 eV at +2, 0.21 eV at +1, 0.04 eV at 0, 0.08 eV at −1, 0.07 eV at −2, 0.07 eV at −3, 0.08 eV at −4, 0.10 eV at −5 and 0.14 eV at −6. With self-interaction taken out, the study in r²SCAN traps a hole 0.86 eV from the valence-band top, at a charge of +1. Methods can differ by half an eV or more on such a carrier, even on one structure.", "The following capture's numbers are only for information, and aren't settled, since one of its two states isn't counted as stable. At a charge of −2 the defect can capture a hole from the valence-band top, which frees 4.28 eV. The atoms then move, by 2.5 amu^½ Å in mass-weighted distance, and give 1.37 eV to phonons, so the emission peaks at 2.91 eV. Of that relaxation, 0.31 eV is the correction for the cell's size, mostly for the ions' polarisation beyond it. The motion and its forces are only those within the cell. By the forces that set off that motion, the phonons' mean energy is 63 meV, and so the Huang–Rhys factor is 22. That makes the band 0.69 eV wide at half its height in the cold, and 0.76 eV at 300 K. The two states' parabolas cross 1.5 eV up, which is the classical barrier to capture without light. Any error in DD-RSH-CAM's gap passes into these energies. This capture is at the level (−1/−2), 4.28 eV above the valence-band top and 2.44 eV below the conduction-band bottom. That isn't among the levels above, since the state at a charge of −1 misses being stable by 0.35 eV where it comes nearest.", "At a charge of −6 the correction for the cell's size is 2.7 eV. It takes the charge as a point, and hasn't been tested here at so high a charge, so what rests on that state is less sure than usual. The study stops at a charge of −6, though the defect may have room for more electrons. So a level may be missing where the Fermi level is high.", "In the study in r²SCAN, but for the move of the valence-band top to HSE06's, the last hole at a charge of +2 is bound hardly more deeply, if at all, than one that traps itself in the perfect crystal, which gains 0.58 eV with its self-interaction avoided. So it may belong or pass to the host, and that charge may not be stable.", "At a charge of +2, some of the holes are in a bond between the host's own O atoms. In DD-RSH-CAM the lowest such bond that we found in the perfect crystal, calculated likewise, has its own level (+2/0) 1.34 eV above the valence-band top. To move two of the defect's holes into one far away would cost 0.63 eV at +2."]}, "run_times": ["HSE06 single point, with a search for lower states, in our DFT code, 2 runs (96 atoms): 774 to 1,270 s each on 8 vCPUs (AMD EPYC, Intel Xeon).", "HSE06 relaxation, with a search for lower states, in our DFT code, 7 runs (96 atoms): 505 to 3,401 s each on 8 vCPUs (AMD EPYC, Intel Xeon).", "HSE06 band edges of the host in our DFT code (12 atoms): 17 s on 16 vCPUs (AMD EPYC).", "HSE06 relaxation of the host's own cell in our DFT code (12 atoms): 60 s on 8 vCPUs (Intel Xeon).", "HSE06 band edges of the host in our DFT code (12 atoms): 54 s on 8 vCPUs (Intel Xeon).", "DD-RSH-CAM single point, with a search for lower states, in our DFT code, 2 runs (96 atoms): 1,252 to 2,292 s each on 8 vCPUs (AMD EPYC, Intel Xeon).", "DD-RSH-CAM relaxation, with a search for lower states, in our DFT code, 7 runs (96 atoms): 1,147 to 5,544 s each on 8 vCPUs (AMD EPYC, Intel Xeon).", "DD-RSH-CAM band edges of the host in our DFT code (12 atoms): 31 s on 16 vCPUs (AMD EPYC).", "DD-RSH-CAM relaxation of the host's own cell in our DFT code (12 atoms): 119 s on 8 vCPUs (AMD EPYC).", "DD-RSH-CAM band edges of the host in our DFT code (12 atoms): 67 s on 8 vCPUs (AMD EPYC).", "HSE06 relaxation, with a search for lower states, in our DFT code, 4 runs (96 atoms): 26 to 34 s each on one H100.", "DD-RSH-CAM relaxation, with a search for lower states, in our DFT code, 4 runs (96 atoms): 38 to 51 s each on one H100.", "HSE06 single point of a reference in our DFT code, 2 runs (2 atoms): 20 to 41 s each on 8 vCPUs (AMD EPYC).", "r²SCAN single point, with a search for lower states, in our DFT code, 7 runs (96 atoms): 56 to 257 s each on 8 vCPUs (AMD EPYC, AMD EPYC 9755, Intel Xeon).", "r²SCAN single point of a reference in our DFT code, 2 runs (2 atoms): 4 to 8 s each on 8 vCPUs (AMD EPYC).", "G₀W₀ of the host in our DFT code (12 atoms): 27 s on 16 vCPUs (AMD EPYC).", "G₀W₀ of a doped supercell in our DFT code, 2 runs (96 atoms): 100 to 104 s each on 16 vCPUs (AMD EPYC)."]}